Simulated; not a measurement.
{"step": "Al(CH3CH(CH2)CH3)2(CH2CHCH2)* → Al(CH3CH(CH2)CH3)(CH2CHCH2)* + CH3CH(CH2)CH3*", "abbreviations": {"CH3CH(CH2)CH3": "isobutyl, C4H9"}, "face": "RhAl(110)", "about": "Part of a network of reactions for the thermal atomic layer deposition of RhAl on itself. The slab was cut from the crystal at rev-vdW-DF2's lattice (a = 2.990 Å), and is 6.4 Å thick, with its lowest 50% of atoms held and Al and Rh outermost. In rev-vdW-DF2 it had the lowest surface energy of 8 endings of 5 low-index faces that aren't polar, each in its smallest cell, at chemical potentials midway between those of the film's equilibria with its two neighbouring solids. In rev-vdW-DF2's tests of this slab with Cl, CO and an adatom, a finer k-mesh than the energies' moved an energy of adsorption by up to 0.04 eV (2.3%), a wider cell (where the site was the same) by 0.009 eV (0.5%), and more held layers by 0.06 eV (3.7%), where the percentages are of those energies' mean size.", "method": "Plane-wave PAW DFT in our DFT code. rev-vdW-DF2 made the structures and vibrations, from starts that learned potentials proposed, and r²SCAN+rVV10, optB88-vdW and RPBE are single points on those structures. optB88-vdW is close kin to rev-vdW-DF2, so their agreement shows little, and RPBE has no dispersion, so it binds large fragments too weakly. A star marks what is adsorbed. Each fragment is alone in its cell on a clean face, where a film that grows is crowded and rough. Energies are electronic, with no zero-point energy unless they say so. The slab is Al56Rh56, with its lowest 56 atoms held, in a cell of 1.77 nm² by 27.5 Å, with a dipole correction. Its k-mesh is 2×2 shifted for structures and 2×2 shifted for energies, which are extrapolated from a Gaussian smearing of 0.2 eV. Each energy had a search for lower electronic states. rev-vdW-DF2's also tested for a magnet, and the other methods have spin only where it found one. Wavenumbers are with the slab held still, so by the reduced mass the stretch of a bond to one of its atoms is too low, by up to about half where that atom is much the lighter. Reactants and products are each at their lowest found, and apart, from runs that aren't among those timed here. Free molecules and solids were relaxed in rev-vdW-DF2 too, in cells and meshes of their own, and each method has one cutoff for them and the slab. Atoms count as bonded within 1.22 times the sum of their covalent radii plus 0.1 Å, and hollows of different stacking aren't told apart.", "search": "The learned potential PET-MAD began 18 scans and 40 guesses with the bonds half made, and refined the lowest, which it also tried at 24 other places. Another learned potential climbed from 32 copies of the lowest tops. DFT tried 4 of the lowest paths, and a lower one may exist. Moves between sites and conformers are taken to be faster than the step. One calculator jumped between all these structures, which is the likely cause of any warning on its trajectory's energy.", "known_errors": ["Against 15 barriers of small molecules on Ru, Rh, Ir and NiAl, derived from measurements (three are those of functionals that match molecular beams, one of them RPBE), the mean absolute error was 0.41 eV (46% of the mean size) in rev-vdW-DF2, 0.50 (55%) in r²SCAN+rVV10, 0.35 (39%) in optB88-vdW and 0.16 (18%) in RPBE. On average rev-vdW-DF2 put the 7 from the gas 0.56 eV (77%) too low, the 5 splittings on the surface 0.29 eV (31%) too low and the 3 recombinations 0.28 eV (22%) too high. In rev-vdW-DF2, 29 differences between them of over 0.2 eV (0.87 on average) were 58% off, and 86% had the right sign. So rev-vdW-DF2 missed our pass mark (0.2 eV and 25%, with differences under 50% off and 85% right in sign). RPBE met it. Trends between faces are barely tested. No measured case had a halogen, a precursor or a large ligand, or was on Mo or a silicide.", "In all 26 whole reactions that were checked against tabulated enthalpies (of metal halides, carbonyls and RuO₄), all four methods put the way from the gaseous precursor to the film too far uphill, by a mean 1.6 to 1.9 eV a molecule (47% to 57% of the mean size). Their spread doesn't show this error, and how it's shared among the steps is unknown.", "A random 162 steps were searched again on PET-MAD alone, about three times as hard and from another seed. In rev-vdW-DF2 its top was over 0.1 eV lower (about 14% of a typical barrier) in 24, and that much higher in 11. Only 10 of the lower ones were converged saddles that lead to the products, and those were at most 0.5 eV lower.", "As a test of the program alone, VASP made r²SCAN+rVV10 single points on the same structures for 1099 steps of smaller fragments without spin. Its barriers differed from our DFT code's by a mean 0.004 eV (0.6% of their mean size), and by at most 0.03."], "outcome": "In DFT a rough band between a minimum of the reactants and one of the products showed no saddle above both, so the top is the highest minimum on it.", "top_above_the_reactants_eV": {"rev-vdW-DF2": 0.25, "r²SCAN+rVV10": 0.24, "optB88-vdW": 0.24, "RPBE": 0.35, "range": "0.11 eV, 41% of their mean size (0.01 eV without RPBE)"}, "top_above_the_free_molecule_eV": {"rev-vdW-DF2": -2.45, "r²SCAN+rVV10": -2.71, "optB88-vdW": -2.42, "RPBE": -0.47, "range": "2.24 eV, 111% of their mean size (0.29 eV without RPBE)", "signs": "agree"}, "reaction_energy_eV": {"rev-vdW-DF2": -0.04, "r²SCAN+rVV10": -0.03, "optB88-vdW": -0.06, "RPBE": -0.06, "range": "0.03 eV, of values near zero (0.03 eV without RPBE)", "signs": "too near zero to tell"}, "rates": {"about": "By transition-state theory, at kT/h over the highest in free energy of the top and the two sides, with no tunnelling, diffusion or count of equivalent paths. Where two fragments meet, a constant is per site, and is to be multiplied by both coverages. The adsorbate's atoms vibrate harmonically on a rigid slab, with imaginary modes and those under 50 cm⁻¹ raised to that, which understates the entropy of what is loosely bound.", "°C": [200, 300, 400], "forward": {"rev-vdW-DF2_zero_point_change_to_the_top_eV": -0.05, "rev-vdW-DF2_prefactor_over_the_top_at_300_°C_per_s": "1.9e+13", "log10_rate_constant_per_s": {"rev-vdW-DF2": [11.1, 11.6, 11.9], "r²SCAN+rVV10": [11.2, 11.6, 11.9], "optB88-vdW": [11.2, 11.6, 12.0], "RPBE": [10.0, 10.7, 11.1], "range": [1.2, 0.9, 0.9], "range_without_RPBE": [0.1, 0.0, 0.1]}}, "backward": {"rev-vdW-DF2_zero_point_change_to_the_top_eV": 0.0, "rev-vdW-DF2_prefactor_over_the_top_at_300_°C_per_s": "7.8e+12", "log10_rate_constant_per_s": {"rev-vdW-DF2": [9.8, 10.3, 10.8], "r²SCAN+rVV10": [9.9, 10.5, 10.9], "optB88-vdW": [9.7, 10.3, 10.7], "RPBE": [8.5, 9.3, 9.9], "range": [1.4, 1.2, 1.0], "range_without_RPBE": [0.2, 0.2, 0.2]}}, "from_the_gas": {"about": "Of an ideal gas that is trapped at every collision, and then either leaves or takes this step, on 15 sites a nm².", "collisions_per_site_and_s_at_10_Pa": [6000.0, 5400.0, 5000.0], "log10_chance_per_collision": {"rev-vdW-DF2": [0.0, 0.0, 0.0], "r²SCAN+rVV10": [0.0, 0.0, 0.0], "optB88-vdW": [0.0, 0.0, 0.0], "RPBE": [-0.9, -1.6, -2.1], "range": [0.9, 1.6, 2.1], "range_without_RPBE": [0.0, 0.0, 0.0]}}}, "in_rev-vdW-DF2": {"apart": {"Al(CH3CH(CH2)CH3)2(CH2CHCH2)*": "Al to 2 Al and 2 Rh; C to 1 Rh (×3)", "Al(CH3CH(CH2)CH3)(CH2CHCH2)*": "Al to 2 Al and 2 Rh; C to 1 Rh", "CH3CH(CH2)CH3*": "C to 1 Rh"}, "along_the_path": {"before": {"eV_against_the_top_on_the_structures_mesh": -0.02, "parting_Al1–C15_Å": 2.42, "bonded": "Al to 1 Al and 2 Rh; C to 1 Rh (×3)"}, "top": {"eV_against_the_top_on_the_structures_mesh": 0.0, "parting_Al1–C15_Å": 3.46, "bonded": "Al to 1 Al and 1 Rh; C to 1 Rh (×3)"}, "after": {"eV_against_the_top_on_the_structures_mesh": 0.0, "parting_Al1–C15_Å": 3.46, "bonded": "Al to 1 Al and 1 Rh; C to 1 Rh (×3)"}}, "at_the_top": {"bonds_to_the_slab_Å": {"Al1–Rh(s)": [2.41], "Al1–Al(s)": [3.06], "C15–Rh(s)": [2.21], "C31–Rh(s)": [2.34], "C33–Rh(s)": [2.23]}, "own_bonds_Å": {"Al1–C2": 1.99, "C2–C5": 1.54, "C5–C7": 1.53, "C5–C11": 1.53, "C15–C18": 1.53, "C18–C20": 1.54, "C18–C24": 1.52, "Al1–C28": 2.03, "C28–C31": 1.5, "C31–C33": 1.42}, "bader_charge_e": 0.24, "bader_charges_e": {"Al1": 2.03, "C2": -0.67, "C5": 0.08, "C7": 0.01, "C11": 0.03, "C15": -0.15, "C18": 0.08, "C20": 0.02, "C24": 0.01, "C28": -0.62, "C31": -0.09, "C33": -0.15}, "work_function_eV": {"clean": 5.02, "with_it": 4.49}, "d_band_centre_of_the_bonded_atoms_when_clean_eV": -1.62, "largest_move_of_a_slab_atom_Å": 0.2, "wavenumbers_cm-1": "8i 22 30 36 57 59 82 84 92 102 119 151 165 184 210 221 221 238 242 262 279 317 338 355 375 377 395 406 414 529 567 579 622 632 675 753 792 801 864 883 892 913 921 926 935 937 939 981 989 1006 1032 1034 1047 1109 1133 1137 1150 1161 1172 1180 1212 1266 1292 1293 1302 1318 1341 1344 1352 1357 1362 1378 1381 1386 1419 1420 1436 1440 1443 1445 1449 1453 2655 2821 2856 2861 2874 2889 2895 2903 2908 2922 2928 2941 2949 2956 2982 2984 2986 2994 2994 2998 3000 3004 3066", "structure_Å": "Al1 0.00 0.00 2.19; C2 -0.44 1.35 3.58; H3 -1.44 1.78 3.39; H4 -0.50 0.85 4.57; C5 0.62 2.46 3.63; H6 0.69 2.92 2.62; C7 2.00 1.89 3.96; H8 2.77 2.68 3.98; H9 2.00 1.39 4.94; H10 2.33 1.15 3.20; C11 0.24 3.58 4.61; H12 0.17 3.20 5.64; H13 -0.73 4.02 4.34; H14 0.99 4.39 4.60; C15 -3.22 -1.27 2.17; H16 -2.28 -0.79 2.50; H17 -4.00 -0.52 2.41; C18 -3.46 -2.51 3.04; H19 -2.79 -3.33 2.70; C20 -3.09 -2.19 4.50; H21 -3.25 -3.06 5.15; H22 -3.71 -1.36 4.88; H23 -2.04 -1.88 4.59; C24 -4.90 -3.00 2.98; H25 -5.05 -3.90 3.59; H26 -5.60 -2.22 3.31; H27 -5.19 -3.29 1.94; C28 0.70 -1.78 2.85; H29 0.94 -1.59 3.92; H30 -0.15 -2.50 2.85; C31 1.91 -2.43 2.24; H32 2.84 -1.85 2.37; C33 2.09 -3.83 2.14; H34 1.25 -4.46 2.45; H35 3.08 -4.26 2.34; Al(s) 1.98 -0.57 -0.08; Rh(s) -0.44 0.31 -0.17; Rh(s) -2.92 -1.48 -0.01; Rh(s) 1.95 -3.15 0.02"}}, "notes": ["Whatever has over nine atoms other than H is in a wider cell than the rest. Each energy is taken against its own cell's clean slab.", "No barrier was sought between the gas and its adsorbed state."], "doubts": ["Some of these results are doubtful; see the notes after them."], "notes_on_the_results": {"doubts": ["Al(CH3CH(CH2)CH3)2(CH2CHCH2)* is 0.30 eV higher in rev-vdW-DF2 in the lowest pose found with no bond past the usual limit."]}, "run_times": ["a search for a fragment's poses with the learned potential PET-MAD (147 atoms): 3,299 s on 16 vCPUs (Intel Xeon).", "a search for a step's saddles with the learned potential PET-MAD (147 atoms): 1,672 s on 16 vCPUs (Intel Xeon).", "rev-vdW-DF2 search for a saddle and its ends in our DFT code, with the learned potential PET-MAD choosing the steps, 2 runs (147 atoms): 317 to 3,478 s each on 16 vCPUs (AMD EPYC, Intel Xeon).", "rev-vdW-DF2 relaxation of a slab in our DFT code (112 atoms): 67 s on 16 vCPUs (AMD EPYC).", "rev-vdW-DF2 single point on a slab in our DFT code, with a search for lower electronic states, 3 runs (112 to 147 atoms): 45 to 792 s each on 16 vCPUs (AMD EPYC, Intel Xeon).", "r²SCAN+rVV10 single point on a slab in our DFT code, with a search for lower electronic states, 2 runs (112 to 147 atoms): 139 to 228 s each on 16 vCPUs (AMD EPYC).", "optB88-vdW single point on a slab in our DFT code, with a search for lower electronic states, 2 runs (112 to 147 atoms): 38 to 210 s each on 16 vCPUs (AMD EPYC, Intel Xeon).", "RPBE single point on a slab in our DFT code, with a search for lower electronic states, 2 runs (112 to 147 atoms): 48 to 77 s each on 16 vCPUs (AMD EPYC).", "searches for saddles and their ends with a learned potential, and not DFT (147 atoms): 21 s on one shared H100.", "rev-vdW-DF2 force constants of an adsorbate by finite differences in our DFT code, 6 runs (147 atoms): 952 to 3,435 s each on 16 vCPUs (AMD EPYC, Intel Xeon)."]}